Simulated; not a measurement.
{"formula": "BaF2", "space_group": "Fm-3m", "property": "a first look at the phonon spectrum and its stability", "method": {"name": "harmonic phonons in a learned potential, starting from the crystal as relaxed in r²SCAN", "program": "the learned potential PET-OMAD", "settings": {"potential": "PET-OMAD"}, "run_in": "PET-OMAD", "by_quantity": ["standard entropy: PET-OMAD, harmonic, on a structure that the potential relaxed and DFT didn't, at 298 K", "heat capacity: PET-OMAD, harmonic, at constant volume, on a structure that the potential relaxed and DFT didn't, at 298 K", "highest phonon at Γ without LO–TO splitting: PET-OMAD, harmonic, on a structure that the potential relaxed and DFT didn't"], "in_general": "The potential, and not DFT, relaxes the crystal. Force constants come from moving each atom in a supercell. A potential has no electric fields or spins, so the LO–TO splitting is missing. In PET-MAD, 14 of 217 non-magnetic crystals known at room temperature have imaginary modes, and nine in ten of the stable ones' entropies lie within 8% of measured ones (CRC Handbook; Robie and Hemingway, 1995). The potential gives the forces, and no DFT is run. Our own scripts relax the crystal, and find the force constants and frequencies at the calculated wavevectors. phonopy interpolates, and the scripts sum over its modes."}, "notes": ["Dispersion: every mode's frequency in cm⁻¹ along three lines from Γ, in the reciprocal axes of the conventional cell, up to the wave that doubles the primitive cell. A point with * is interpolated."], "values": {"has_no_imaginary_phonon_by_a_learned_potential": true, "lowest_optical_phonon_at_Γ_(negative_if_imaginary)_by_a_learned_potential_in_cm⁻¹": 175, "highest_phonon_at_Γ_without_the_LO_shift_by_a_learned_potential_in_cm⁻¹": 236, "lowest_phonon_among_the_waves_that_double_the_cell_(negative_if_imaginary)_by_a_learned_potential_in_cm⁻¹": 61, "most_imaginary_phonon_(negative_or_0_if_there_is_none)_by_a_learned_potential_in_cm⁻¹": 0, "top_of_the_phonon_spectrum_by_a_learned_potential_in_cm⁻¹": 328, "mean_phonon_frequency_by_a_learned_potential_in_cm⁻¹": 174, "ratio_of_the_lowest_phonon_gap's_upper_edge_to_its_lower_(1_if_there_is_no_gap)_by_a_learned_potential": 1, "zero-point_energy_by_a_learned_potential_in_meV_per_atom": 32.4, "vibrational_entropy_at_298_K_by_a_learned_potential_in_J/(K·mol_of_atoms)": 32.8, "harmonic_heat_capacity_at_298_K_by_a_learned_potential_in_J/(K·mol_of_atoms)": 23.3}, "structure": {"cell": {"a": 6.195}, "sites": [["Ba", "4a", 0, 0, 0], ["F", "8c", 0.25, 0.25, 0.25]], "relaxed_in": "r²SCAN", "starting_structure": "a measured one from the Crystallography Open Database"}, "notes_on_the_results": {"notes": ["Harmonic phonons in the learned potential PET-OMAD, which learned PBEsol, from moving each atom in a supercell at least 17 Å across. The potential itself relaxed the crystal, to 19.44 Å³ per atom, and every value here is for that structure, which DFT didn't relax. The potential has no electric fields, so a polar insulator's LO–TO splitting is missing, and the top of its spectrum may be too low.", "Stability: no mode is imaginary at the wavevectors that were calculated, and the interpolation finds none between them, though it can miss a weak instability to a uniform strain.", "At Γ the optical modes are at 175 (×3) and 236 (×3) cm⁻¹. The whole spectrum's top is 328 cm⁻¹.", "On the zone's boundary, where a wave doubles the cell, the lowest mode at each point is 61 cm⁻¹ at L and 87 cm⁻¹ at X. The softest has 90% of its kinetic energy on Ba and 10% on F, and moves the atoms mostly across the wavevector. Ba moves furthest.", "The spectrum has no gap wider than 6 cm⁻¹.", "The mean frequency is 174 cm⁻¹. By element it is 102 for Ba and 210 for F. At 298 K the root-mean-square displacement along one axis is 0.098 Å for Ba and 0.119 Å for F.", "The zero-point energy is 32.4 meV per atom, and the vibrational free energy, with it, is −19 meV per atom at 298 K, −151 at 600 K and −385 at 1000 K. At 298 K the entropy is 32.8 and the heat capacity at constant volume 23.3 J/(K·mol of atoms), which is 94% of 3R. These leave out anharmonicity, thermal expansion and any part of the electrons or spins.", "Along (ζ, 0, 0), ζ = 0: 0 (×3), 175 (×3), 236 (×3); ζ = 1/4*: 29 (×2), 56, 180 (×2), 227, 235 (×2), 255; ζ = 1/2: 57 (×2), 104, 173 (×2), 200, 231 (×2), 324; ζ = 3/4*: 79 (×2), 139, 165, 167 (×2), 227 (×2), 320; ζ = 1: 87 (×2), 145, 150, 173 (×2), 223 (×2), 307.", "Along (ζ, ζ, 0), ζ = 0: as above; ζ = 1/4*: 35, 44, 78, 184, 184, 225, 227, 236, 290; ζ = 1/2: 64, 90, 121, 170, 195, 201, 206, 238, 293; ζ = 3/4*: 83, 110, 130, 153, 174, 189, 217, 230, 294; ζ = 1: 87 (×2), 145, 150, 173 (×2), 223 (×2), 307.", "Along (ζ, ζ, ζ), ζ = 0: as above; ζ = 1/8*: 23 (×2), 51, 179 (×2), 230, 233 (×2), 247; ζ = 1/4: 44 (×2), 95, 182 (×2), 225, 227 (×2), 313; ζ = 3/8*: 57 (×2), 125, 185 (×2), 216, 222 (×2), 307; ζ = 1/2: 61 (×2), 139, 193 (×2), 215 (×2), 218, 279."]}, "run_times": {"this_calculation": ["The learned potential PET-OMAD, relaxation, and finite-displacement phonons in a supercell (192 atoms, 18 displacements): 29 s on 4 vCPUs (AMD EPYC).", "phonopy, phonon spectrum and thermal properties from given force constants (3 atoms): 1 s on 4 vCPUs (Intel Xeon).", "phonopy, phonon dispersion from given force constants (3 atoms): 2 s on 4 vCPUs (Intel Xeon).", "Together these used 2.1 vCPU-minutes."]}}